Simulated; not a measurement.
{"material": "amorphous SiO₂/largely crystalline HfO₂ with an oxide layer of 75% Ge and 25% Pm", "family": "dipole layers between amorphous silica and largely crystalline hafnia", "design": {"dopant": "Ge", "codopant": "Pm", "share": 25}, "added_cations_1e14_per_cm2": {"Ge": 5.44, "Pm": 1.81}, "method": "Learned potentials made this structure. NEP89 quenched the two films, and PET-MAD relaxed them, and then, with every mass set to 25 u, melted the middle of the stack at 5000 K, held it at 3200 K for 4.5 ps, cooled it to 1400 K in 9 ps and then to 100 K, and relaxed it. r²SCAN in our DFT code at 500 eV (PAW, Γ point, dipole correction) then relaxed it for up to 12 steps, towards 0.12 eV/Å. Atoms tagged 0 stayed where the potentials put them, and those tagged 2 moved as one body. The undoped stacks' and crystalline oxides' values were calculated beforehand in our DFT code, with the same PAW files. A threshold shift is the vacuum step of a blank, which is the same stack with a layer of HfO₂, less this stack's. The learned potential is poor for open 4f shells, so it melted La in place of Pm, and only the DFT relaxation tells the two apart. There Pm is trivalent, with its 4f electrons held in the core, so their levels are left out of the gap.", "check_against_measurements": "This method missed its check: for six elements, differences between mean shifts were 0.32 V off, where 0.25 was allowed and predicting no change gives 0.44. That supports a large change's direction, and not its size. The other quantities are unchecked. No measured shift was compared for Ge. No measured shift was compared for Pm.", "limits": "There is no silicon channel, gate metal or fixed charge, and the layer was put at the interface by hand. The potentials have no explicit long-range electrostatics. PET-MAD's energies favour large dipoles more than r²SCAN's do, so it probably exaggerates differences between layers. The slab's free faces can set its gap. The melt's height is fixed by an assumed volume for each oxide, which the added thickness mostly repeats.", "note": "This is one small glass. Its step scatters from glass to glass by 0.6 to 1.2 V, depending on the layer, so only the mean of many is a prediction. A state's shares are as our DFT code divides it among the atoms, and another division would give other shares.", "caution": "Some of these results are doubtful; see the notes after them.", "zero_of_the_shifts": "The blank only adds HfO₂ to HfO₂, which should shift nothing, yet its vacuum step lies 0.26 ± 0.05 V from that of the stack with no layer, for an unknown cause. So the zero of these shifts is unsure by about that much, and those from the blank were mostly more negative than the measured ones. This layer's mean shift is negative from the blank and positive from the stack with no layer, so the calculation doesn't show which way it moves a threshold.", "threshold_shift_of_all_cells_V": {"mean": -0.128, "standard_error": 0.075, "cells": 126, "mean_from_the_stack_with_no_layer": 0.147}, "r2SCAN": {"vacuum_step_hafnia_less_silica_eV": -0.578, "slab_gap_eV": 4.151, "highest_filled_state_shares": {"O": 0.95, "Si": 0.0, "Hf": 0.04, "Ge": 0.0, "Pm": 0.0}, "lowest_empty_state_shares": {"O": 0.58, "Si": 0.03, "Hf": 0.11, "Ge": 0.22, "Pm": 0.05}, "threshold_shift_V": -0.712, "largest_force_left_eV_per_angstrom": 0.096, "dopants": {"Ge": {"effective_coordination_number": 4.19, "oxygen_bond_angstrom": 1.778, "share_of_its_oxygens_on_Si": 0.25, "share_of_its_oxygens_on_Hf": 0.45}, "Pm": {"effective_coordination_number": 3.31, "oxygen_bond_angstrom": 2.211, "share_of_its_oxygens_on_Si": 0.5, "share_of_its_oxygens_on_Hf": 0.12}}, "Si_O_Si_bridges": 43, "oxygens_on_one_Si": 10, "O_O_bonds": 0}, "structure_from_the_learned_potentials": {"cell_angstrom": [10.5, 10.5, 29.0], "elements": "O Si O Si O O O Si Si Si Si O O O O O O O Si O O O O O O O O Si Si O O O Si Si Si Si O O O O O Si O Si Si O O Si O O O Si Si Si O O Si O O O O O O O O O O Si Si O O Si O O O Hf Hf O O O O Hf Hf O O Hf O O O Hf Hf O Hf O O O O O O Hf Hf Hf O Hf Hf O O O O O O O O O Hf Hf Hf O O O O Hf Hf O O O Hf O O Hf O Hf Hf O Hf O O O O Hf O O O O O O Ge Ge Ge Ge O O O O Pm O Ge O Pm O O O Ge O O O O", "tags": "00011100100010000111001100100010110000110000111000011111110011111011111012211122112222122111112111222211121111111112222122222211112121212212222211111111111111111111111", "positions_angstrom": [[5.39, 8.342, 5.646], [2.246, 3.444, 5.73], [2.34, 6.485, 7.714], [3.586, 9.042, 10.695], [8.902, 5.146, 10.386], [5.66, 9.829, 13.284], [1.194, 2.421, 5.012], [0.856, 8.887, 6.229], [8.956, 3.979, 9.264], [4.861, 2.137, 6.345], [2.404, 6.354, 6.085], [0.125, 1.775, 7.338], [9.62, 9.485, 10.222], [1.341, 10.381, 5.791], [5.27, 7.155, 7.962], [6.27, 3.005, 6.357], [5.158, 4.375, 8.205], [6.079, 2.67, 9.925], [2.686, 1.669, 10.589], [5.731, 7.138, 12.708], [3.773, 2.955, 5.438], [7.704, 4.504, 8.24], [7.816, 9.288, 11.981], [8.074, 2.585, 15.085], [3.962, 6.274, 5.716], [1.108, 8.76, 7.826], [2.52, 8.137, 9.869], [6.443, 4.4, 7.209], [5.823, 9.786, 6.26], [7.312, 9.922, 5.671], [7.273, 0.278, 9.79], [1.628, 7.661, 5.49], [8.655, 3.986, 14.535], [8.329, 1.029, 15.39], [0.986, 2.712, 8.318], [5.941, 8.342, 8.817], [6.418, 5.698, 6.217], [5.719, 9.681, 7.889], [3.324, 0.16, 10.507], [10.42, 9.223, 12.849], [4.353, 1.982, 7.896], [0.433, 1.247, 5.834], [5.031, 0.62, 5.786], [8.786, 10.09, 6.224], [9.362, 8.868, 11.74], [5.07, 8.608, 10.147], [3.59, 8.619, 12.259], [1.553, 7.498, 8.728], [9.752, 8.802, 5.961], [9.444, 0.815, 5.372], [1.853, 4.984, 5.395], [7.258, 1.715, 10.469], [10.118, 6.159, 10.831], [4.882, 8.368, 13.252], [1.454, 1.75, 9.539], [2.408, 2.093, 12.125], [7.093, 10.434, 12.842], [8.573, 2.579, 10.006], [0.121, 3.906, 8.965], [8.699, 10.322, 7.839], [7.528, 8.252, 9.116], [10.124, 3.695, 13.812], [0.663, 5.48, 11.845], [0.358, 6.73, 9.503], [3.573, 2.968, 10.084], [2.088, 3.343, 7.329], [2.521, 4.589, 13.601], [8.339, 9.689, 9.258], [4.771, 3.021, 9.043], [4.883, 3.804, 12.494], [7.04, 1.38, 12.043], [5.295, 6.881, 6.36], [6.184, 9.611, 18.396], [7.791, 0.651, 23.983], [7.463, 9.401, 22.17], [4.819, 6.142, 19.866], [7.538, 0.703, 18.519], [0.621, 7.618, 20.156], [10.232, 0.656, 23.932], [4.934, 9.408, 21.974], [6.235, 0.621, 20.38], [2.16, 4.109, 18.068], [1.1, 4.151, 22.459], [2.54, 4.15, 23.985], [4.981, 7.656, 23.932], [8.936, 5.902, 23.559], [0.7, 6.142, 14.772], [7.791, 4.151, 23.988], [2.213, 2.401, 22.171], [9.98, 2.471, 19.864], [5.387, 9.016, 16.703], [0.504, 5.628, 17.996], [3.666, 6.452, 16.033], [8.921, 0.711, 20.096], [2.541, 0.65, 23.985], [8.844, 4.951, 15.849], [7.426, 0.358, 16.506], [0.983, 0.644, 20.329], [7.463, 2.403, 22.172], [3.685, 5.901, 23.56], [3.686, 9.4, 23.559], [6.35, 4.153, 22.46], [2.969, 5.705, 19.039], [9.906, 5.653, 19.837], [10.174, 9.573, 19.864], [2.213, 9.401, 22.17], [3.264, 4.641, 16.523], [3.54, 7.823, 20.193], [5.596, 4.299, 20.228], [3.445, 2.648, 18.651], [0.884, 4.153, 20.262], [2.382, 10.109, 14.341], [4.486, 7.97, 14.825], [6.368, 2.25, 18.387], [5.071, 2.352, 19.803], [1.1, 0.652, 22.46], [8.937, 2.402, 23.56], [10.232, 4.157, 23.929], [10.186, 2.408, 21.975], [6.078, 7.636, 20.335], [7.791, 7.651, 23.984], [1.101, 7.652, 22.457], [8.936, 9.401, 23.559], [2.54, 7.65, 23.983], [10.185, 9.411, 21.973], [10.184, 5.91, 21.974], [4.885, 9.414, 19.911], [3.752, 0.621, 20.119], [8.81, 4.039, 19.906], [2.218, 7.758, 18.678], [2.213, 5.9, 22.17], [2.377, 0.682, 18.712], [6.35, 7.652, 22.459], [7.109, 8.016, 16.395], [6.35, 0.651, 22.458], [4.759, 7.076, 17.54], [7.463, 5.901, 22.173], [10.232, 7.656, 23.93], [3.574, 9.401, 18.19], [3.686, 2.4, 23.561], [4.935, 2.407, 21.976], [4.981, 4.156, 23.932], [4.982, 0.653, 23.931], [4.934, 5.91, 21.975], [8.814, 9.29, 18.397], [3.636, 2.312, 14.626], [0.831, 4.904, 13.495], [3.443, 3.154, 13.126], [8.393, 7.803, 17.52], [10.343, 5.697, 16.318], [1.932, 1.085, 16.606], [0.715, 3.696, 16.388], [9.245, 7.256, 11.594], [1.011, 2.309, 18.459], [0.58, 9.069, 14.988], [2.158, 7.481, 16.636], [0.21, 2.041, 16.794], [9.987, 0.857, 15.617], [6.436, 5.256, 11.848], [8.489, 6.627, 18.801], [1.076, 9.515, 18.412], [9.23, 1.942, 17.867], [3.178, 0.785, 15.292], [8.092, 0.15, 14.069], [9.801, 7.448, 16.481], [4.615, 0.191, 16.029], [7.716, 4.673, 13.466]]}, "structure_after_r2SCAN": {"cell_angstrom": [10.5, 10.5, 29.0], "elements": "O Si O Si O O O Si Si Si Si O O O O O O O Si O O O O O O O O Si Si O O O Si Si Si Si O O O O O Si O Si Si O O Si O O O Si Si Si O O Si O O O O O O O O O O Si Si O O Si O O O Hf Hf O O O O Hf Hf O O Hf O O O Hf Hf O Hf O O O O O O Hf Hf Hf O Hf Hf O O O O O O O O O Hf Hf Hf O O O O Hf Hf O O O Hf O O Hf O Hf Hf O Hf O O O O Hf O O O O O O Ge Ge Ge Ge O O O O Pm O Ge O Pm O O O Ge O O O O", "tags": "00011100100010000111001100100010110000110000111000011111110011111011111012211122112222122111112111222211121111111112222122222211112121212212222211111111111111111111111", "positions_angstrom": [[5.39, 8.342, 5.646], [2.246, 3.444, 5.73], [2.34, 6.485, 7.714], [3.578, 9.11, 10.681], [8.907, 5.184, 10.398], [5.749, 10.097, 13.317], [1.194, 2.421, 5.012], [0.856, 8.887, 6.229], [8.968, 4.014, 9.268], [4.861, 2.137, 6.345], [2.404, 6.354, 6.085], [0.125, 1.775, 7.338], [9.624, 9.543, 10.243], [1.341, 10.381, 5.791], [5.27, 7.155, 7.962], [6.27, 3.005, 6.357], [5.158, 4.375, 8.205], [6.066, 2.646, 9.907], [2.686, 1.734, 10.588], [5.802, 7.427, 12.724], [3.773, 2.955, 5.438], [7.704, 4.504, 8.24], [7.92, 9.479, 12.134], [8.116, 2.979, 15.084], [3.962, 6.274, 5.716], [1.108, 8.76, 7.826], [2.504, 8.158, 9.891], [6.443, 4.4, 7.209], [5.823, 9.786, 6.26], [7.312, 9.922, 5.671], [7.285, 0.306, 9.829], [1.628, 7.661, 5.49], [8.658, 4.409, 14.576], [8.426, 1.448, 15.431], [0.986, 2.712, 8.318], [5.941, 8.342, 8.817], [6.418, 5.698, 6.217], [5.719, 9.681, 7.889], [3.322, 0.224, 10.465], [10.521, 9.23, 12.846], [4.353, 1.982, 7.896], [0.433, 1.247, 5.834], [5.031, 0.62, 5.786], [8.786, 10.09, 6.224], [9.398, 8.948, 11.778], [5.048, 8.62, 10.126], [3.641, 8.836, 12.277], [1.553, 7.498, 8.728], [9.752, 8.802, 5.961], [9.444, 0.815, 5.372], [1.853, 4.984, 5.395], [7.281, 1.767, 10.468], [10.078, 6.268, 10.827], [4.951, 8.652, 13.265], [1.435, 1.771, 9.555], [2.464, 2.238, 12.107], [7.211, 10.664, 12.941], [8.588, 2.611, 9.979], [0.121, 3.906, 8.965], [8.699, 10.322, 7.839], [7.525, 8.279, 9.143], [10.114, 4.111, 13.848], [0.681, 5.746, 11.86], [0.308, 6.77, 9.461], [3.539, 3.024, 10.026], [2.088, 3.343, 7.329], [2.522, 4.8, 13.551], [8.344, 9.722, 9.278], [4.772, 3.028, 9.04], [4.842, 4.153, 12.238], [7.148, 1.547, 12.059], [5.295, 6.881, 6.36], [6.282, 10.194, 18.466], [7.899, 1.292, 24.047], [7.571, 10.042, 22.233], [4.89, 6.773, 19.948], [7.629, 1.288, 18.567], [0.728, 8.244, 20.19], [10.34, 1.297, 23.996], [5.042, 10.048, 22.037], [6.345, 1.245, 20.434], [2.233, 4.714, 18.134], [1.208, 4.792, 22.522], [2.648, 4.79, 24.049], [5.089, 8.296, 23.995], [9.045, 6.542, 23.622], [0.803, 6.537, 14.794], [7.899, 4.792, 24.051], [2.322, 3.042, 22.234], [10.082, 3.072, 19.921], [5.51, 9.556, 16.79], [0.529, 6.122, 18.027], [3.66, 7.042, 16.125], [9.016, 1.314, 20.142], [2.649, 1.291, 24.048], [8.859, 5.406, 15.859], [7.503, 0.845, 16.566], [1.084, 1.29, 20.394], [7.571, 3.043, 22.235], [3.793, 6.541, 23.623], [3.794, 10.04, 23.622], [6.458, 4.793, 22.523], [3.045, 6.338, 19.069], [10.02, 6.255, 19.898], [10.282, 10.192, 19.913], [2.321, 10.042, 22.234], [3.272, 5.215, 16.544], [3.628, 8.457, 20.271], [5.698, 4.932, 20.293], [3.549, 3.294, 18.736], [1.002, 4.762, 20.318], [2.311, 10.548, 14.47], [4.54, 8.344, 14.832], [6.466, 2.838, 18.422], [5.188, 2.991, 19.857], [1.208, 1.292, 22.523], [9.045, 3.042, 23.624], [10.34, 4.797, 23.992], [10.294, 3.049, 22.038], [6.161, 8.261, 20.393], [7.9, 8.292, 24.048], [1.209, 8.292, 22.52], [9.044, 10.042, 23.623], [2.649, 8.29, 24.046], [10.293, 10.051, 22.036], [10.292, 6.551, 22.037], [4.978, 10.052, 19.984], [3.858, 1.273, 20.193], [8.924, 4.643, 19.989], [2.337, 8.429, 18.721], [2.321, 6.54, 22.234], [2.492, 1.332, 18.781], [6.458, 8.292, 22.522], [7.201, 8.524, 16.477], [6.458, 1.291, 22.522], [4.748, 7.727, 17.62], [7.572, 6.541, 22.236], [10.34, 8.297, 23.993], [3.671, 10.055, 18.275], [3.794, 3.041, 23.624], [5.044, 3.048, 22.04], [5.089, 4.796, 23.995], [5.09, 1.293, 23.994], [5.042, 6.55, 22.038], [8.955, 9.846, 18.422], [3.86, 2.614, 14.461], [0.876, 5.261, 13.543], [3.482, 3.435, 12.988], [8.521, 8.344, 17.568], [10.388, 6.106, 16.333], [2.083, 1.748, 16.647], [0.753, 4.244, 16.386], [9.138, 7.352, 11.545], [1.096, 2.92, 18.493], [0.544, 9.448, 14.981], [2.148, 8.106, 16.678], [0.304, 2.572, 16.824], [10.086, 1.305, 15.685], [6.474, 5.575, 11.894], [8.598, 7.213, 18.883], [1.188, 10.171, 18.478], [9.328, 2.498, 17.898], [3.215, 1.237, 15.298], [8.218, 0.461, 14.159], [9.856, 7.895, 16.46], [4.665, 0.622, 15.995], [7.677, 5.048, 13.519]]}, "notes_on_the_results": {"known_limit": "Where our DFT code holds a lanthanide's 4f shell in the core, it uses pslibrary's PAW files with an added f projector. That projector was set by agreement with VASP, so a repeat in VASP isn't wholly independent. "}, "run_times": ["melt and quench of 2 cells with the learned potential PET-MAD, 64 runs (167 atoms): 2,065 to 4,726 s each on 4 vCPUs (AMD EPYC, Intel Xeon).", "r²SCAN relaxation in our DFT code, 127 runs (167 atoms): 105 to 1,175 s each on 16 vCPUs (AMD EPYC, Intel Xeon).", "HSE06 single point in our DFT code, 4 runs (167 atoms): 451 to 855 s each on 16 vCPUs (AMD EPYC)."]}